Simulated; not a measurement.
{"formula": "LuI3", "space_group": "R-3", "property": "refractive index and optical absorption", "method": {"name": "r²SCAN with spin–orbit coupling, by independent particles, with the shift that would give HSE06's gap without the coupling, and without excitons, local fields or phonons", "program": "dft", "known_error": "In our tests it missed 15 measured gaps of compounds of Tl, Pb or Bi by 0.4 eV on average, mostly too low, and eight refractive indices were 4% too high."}, "notes": ["Each transition is smeared by 0.1 eV, which limits how well an onset is placed.", "Local fields would lower the index and the absorption most for light polarised perpendicular to its layers. In our tests on four layered semiconductors, that index less the one within the layers was 0.2 to 0.6 too high, so a large birefringence may be half the real one, and a small one many times too small or of the wrong sign.", "The onsets share the error of HSE06's gap. In our tests on 150 semiconductors to which it gave 1 to 4 eV, HSE06 missed the measured gap by 0.3 eV on average, and was up to about 1 eV too narrow in ionic ones.", "The remaining notes are on the crystal's structure and ground state.", "The gap of a halide in r²SCAN+rVV10 is typically 25 to 35% too narrow, by our tests.", "With spin–orbit coupling a gap in r²SCAN+rVV10 is usually too narrow, so it needn't be nearer the real one than the gap without."], "caution": "The crystal's structure or ground state is in some doubt; see the notes after the results.", "structure": {"cell": {"a": 7.357, "c": 20.705}, "sites": [["Lu", "6c", 0, 0, 0.1664], ["I", "18f", 0.0008, 0.3433, 0.4168]], "relaxed_in": "r²SCAN+rVV10", "starting_structure": "a calculated one from the Alexandria database"}, "values": {"refractive_index_at_long_wavelengths": 2.11, "electronic_permittivity": 4.44, "refractive_index_at_589_nm": 2.2, "refractive_index_at_589_nm_by_polarisation": {"across c": 2.21, "along c": 2.17}, "birefringence_at_long_wavelengths": 0.035, "birefringence_at_589_nm": 0.046, "abbe_number": 17, "onset_of_direct_absorption_at_1_per_μm_eV": 3.96, "onset_above_band_gap_eV": 0.41, "onset_of_direct_absorption_at_10_per_μm_eV": 4.12, "direct_absorption_at_589_nm_per_μm": 0, "efficiency_of_an_ideal_solar_cell_0.5_μm_thick_by_direct_absorption_percent": 0.0}, "ground_state": {"method": "r²SCAN+rVV10", "program": "dft", "energy_above_hull_meV_per_atom": 0, "magnetic_order": "none"}, "notes_on_the_results": {"notes": ["Every transition is moved up by 0.60 eV, which without the coupling would make the least direct gap 4.16 eV, as in HSE06. The coupling narrows r²SCAN's least direct gap by 0.19 eV, to 3.36 eV, which the shift makes 3.96 eV. It narrows r²SCAN's band gap by 0.34 eV, and the same change turns the 3.89 eV in HSE06 into 3.55 eV.", "The polarisations' onsets lie close together: their spread, from where one reaches 1 per μm to where all do, is 0.01 eV.", "Up to 11 eV, the mean ε₂, smoothed by 0.1 eV, has peaks of 5.0 at 4.7 eV and 6.3 at 8.1 eV.", "Without the coupling, by the same functional and shift, absorption would reach 1 per μm at 4.18 eV, which is 0.29 eV above its band gap of 3.89 eV; the index at 589 nm would be 2.19; the Abbe number would be 17.7; a film's efficiency would be 0.0%.", "The remaining notes are on the crystal's structure and ground state.", "Learned potentials relaxed some other structures of this formula and put them higher, and DFT didn't calculate them, so one may still be lower."]}, "run_times": {"this_property": ["r²SCAN single point, 2 runs (8 atoms): 5 s (3×3×3 k-mesh) and 22 s (5×5×5 k-mesh) on 4 vCPUs (Intel Xeon).", "r²SCAN single point with band energies, 4 runs (8 atoms, 3×3×3 k-mesh): from 12 s (bands at 15 k-points) to 31 s (bands at 64 k-points) on 4 vCPUs (Intel Xeon), summing to 85 s.", "HSE06 single point with band energies (8 atoms, 16 k-points, bands at 3 k-points): 30 s on 16 vCPUs (Intel Xeon).", "r²SCAN+SOC single point with band energies (8 atoms, 3×3×3 k-mesh, with a search for the band edges over many further k-points): 7 s on 16 vCPUs (Intel Xeon).", "r²SCAN+SOC single point with independent-particle optics (8 atoms, 4×4×4 k-mesh, 12×12×12 k-mesh for the optics, 282 bands): 12 min on 16 vCPUs (Intel Xeon).", "r²SCAN single point with independent-particle optics (8 atoms, 4×4×4 k-mesh, 12×12×12 k-mesh for the optics, 141 bands): 68 s on 16 vCPUs (Intel Xeon).", "r²SCAN single point with independent-particle optics (8 atoms, 4×4×4 k-mesh, 141 bands, k·p interpolation between the k-points): 87 s on 4 vCPUs (Intel Xeon).", "Together these used 3.8 vCPU-hours."]}}